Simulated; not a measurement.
{"formula": "Y2PtGe2", "space_group": "C2/m", "property": "magnetic moments under pressure", "method": {"name": "r²SCAN, from cells of slightly less and more volume with the shape and atoms relaxed, at 0 K", "program": "dft", "known_error": "In our tests of r²SCAN on three strongly magnetic metals, the net moment's fall with pressure was within 12% of the measured one in two of them, but three times too small in YFe₂, and in 29 crystals whose d ln m/d ln V was 1 or more, another meta-GGA found no magnetic order in half, and typically differed by a factor of two in the rest."}, "notes": ["The values leave out spin–orbit coupling."], "caution": "The crystal's structure or ground state is in some doubt; see the notes after the results.", "values": {"log_moment_slope_with_log_volume": -2.17, "hydrostatic_bulk_modulus_GPa": 101}, "structure": {"cell": {"a": 10.455, "b": 4.337, "c": 10.4, "beta": 117.64}, "sites": [["Y", "4i", 0.0132, 0, 0.3301], ["Y", "4i", 0.1891, 0, 0.1129], ["Pt", "4i", 0.2701, 0, 0.6642], ["Ge", "4i", 0.357, 0, 0.4461], ["Ge", "4i", 0.4775, 0, 0.1133]], "relaxed_in": "r²SCAN", "starting_structure": "a calculated one from the Alexandria database"}, "ground_state": {"method": "r²SCAN", "program": "dft", "energy_above_hull_meV_per_atom": 20, "magnetic_order": "ferromagnetic", "kind_of_order_is_decided_in_this_method": false}, "notes_on_the_results": {"notes": ["With 2% less and more volume (steps of 0.02 in ln V), and the shape and atoms relaxed, in the same magnetic order, the pressure changes by +2.12 and −1.92 GPa, which is a bulk modulus of 101 GPa. Each 1% of volume changes a by 0.32%, b by 0.28% and c by 0.48%, and the angles too.", "The integral of the spin density's size, which is 0.07 μB per atom, changes by +4.84% when squeezed and by −3.86% when stretched, so d ln m/d ln V is −2.17. The net moment changes by +0.014 and −0.011 μB per formula unit.", "The remaining notes are on the crystal's structure and ground state.", "The magnetic order is undecided, since the lowest states are too close to rank with confidence. DFT often gives a metal weak moments that the real one lacks, so this one's may not be real."]}, "run_times": {"this_property": ["r²SCAN relaxation in a fixed cell, 9 runs (10 atoms, 480 k-points, spin-polarised): from 44 s (3 steps) to 2.9 min (6 steps) on 16 vCPUs, summing to 14 min."]}}